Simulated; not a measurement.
{"formula": "MnZr(AsO4)2", "space_group": "I-4m2", "property": "altermagnetism and spin splitting", "method": {"name": "r²SCAN+U (U = 1.7 eV on Mn)", "program": "dft", "known_error": "Its classing of a given order agreed with a second analysis for all 137 antiferromagnets in our tests, so it is as sure as the calculated order and structure."}, "notes": ["The remaining notes are on the crystal's structure and ground state.", "In our tests on oxides of divalent Mn or Ni, the gap in r²SCAN with a U was mostly too narrow, by up to 1.8 eV.", "r²SCAN+U can choose the wrong magnetic order, or give one to a crystal that really has none."], "values": {"is_altermagnet": false, "largest_spin_moment_within_a_sphere_μB": 4.31}, "structure": {"cell": {"a": 6.79, "c": 6.148}, "sites": [["Mn", "2a", 0, 0, 0], ["Zr", "2c", 0, 0.5, 0.25], ["As", "2b", 0, 0, 0.5], ["As", "2d", 0, 0.5, 0.75], ["O", "8i", 0.191, 0, 0.6742], ["O", "8i", 0.3173, 0, 0.0628]], "relaxed_in": "r²SCAN+U (U = 1.7 eV on Mn)", "starting_structure": "a calculated one from the Alexandria database"}, "ground_state": {"method": "r²SCAN+U", "program": "dft", "energy_above_hull_meV_per_atom": 0, "magnetic_order": "antiferromagnetic"}, "notes_on_the_results": {"notes": ["In the calculated order, spins are opposed in half of the Mn–Mn pairs at 5.70 Å and in none at 6.15 Å. The real crystal's pattern can be another.", "It isn't an altermagnet, since a translation takes one spin's atoms to the other's, which makes the two spins' bands the same at every k-point. None of the orders that were searched is one."]}}